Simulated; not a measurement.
{"step": "cyclo[C(CHCH3)CHCHCHCH]* → cyclo[C(CHCH2)CHCHCHCH]* + H*", "face": "CoAl(110)", "about": "Part of a network of reactions for the thermal atomic layer deposition of CoAl on itself. The slab was cut from the crystal at rev-vdW-DF2's lattice (a = 2.839 Å), and is 6.2 Å thick, with its lowest 50% of atoms held and Al and Co outermost. It's the face that NiAl and RhAl have lowest in rev-vdW-DF2, and its surface energy is 5% above that of CoAl's own lowest, (210), at the middle of the film's range of chemical potentials. In rev-vdW-DF2's tests of this slab with Cl, CO and an adatom, a finer k-mesh than the energies' moved an energy of adsorption by up to 0.02 eV (0.8%), a wider cell (where the site was the same) by 0.006 eV (0.3%), and more held layers by 0.04 eV (1.9%), where the percentages are of those energies' mean size. The clean slab has no moment in rev-vdW-DF2, but r²SCAN+rVV10 has a magnetic state that is 41 meV an atom lower, which isn't used.", "method": "Plane-wave PAW DFT in our DFT code. rev-vdW-DF2 made the structures and vibrations, from starts that learned potentials proposed, and r²SCAN+rVV10, optB88-vdW and RPBE are single points on those structures. optB88-vdW is close kin to rev-vdW-DF2, so their agreement shows little, and RPBE has no dispersion, so it binds large fragments too weakly. A star marks what is adsorbed. Each fragment is alone in its cell on a clean face, where a film that grows is crowded and rough. Energies are electronic, with no zero-point energy unless they say so. The slab is Al32Co32, with its lowest 32 atoms held, in a cell of 0.91 nm² by 22.5 Å, with a dipole correction. Its k-mesh is 2×2 shifted for structures and 3×3 shifted for energies, which are extrapolated from a Gaussian smearing of 0.2 eV. Each energy had a search for lower electronic states. rev-vdW-DF2's also tested for a magnet, and the other methods have spin only where it found one. Wavenumbers are with the slab held still, so by the reduced mass the stretch of a bond to one of its atoms is too low, by up to about half where that atom is much the lighter. Reactants and products are each at their lowest found, and apart, from runs that aren't among those timed here. Free molecules and solids were relaxed in rev-vdW-DF2 too, in cells and meshes of their own, and each method has one cutoff for them and the slab. Atoms count as bonded within 1.22 times the sum of their covalent radii plus 0.1 Å, and hollows of different stacking aren't told apart.", "search": "The learned potential PET-MAD began 18 scans and 40 guesses with the bonds half made, and refined the lowest, which it also tried at 24 other places. Another learned potential climbed from 32 copies of the lowest tops. DFT tried 2 of the lowest paths, and a lower one may exist. Moves between sites and conformers are taken to be faster than the step. One calculator jumped between all these structures, which is the likely cause of any warning on its trajectory's energy.", "known_errors": ["Against 15 barriers of small molecules on Ru, Rh, Ir and NiAl, derived from measurements (three are those of functionals that match molecular beams, one of them RPBE), the mean absolute error was 0.41 eV (46% of the mean size) in rev-vdW-DF2, 0.50 (55%) in r²SCAN+rVV10, 0.35 (39%) in optB88-vdW and 0.16 (18%) in RPBE. On average rev-vdW-DF2 put the 7 from the gas 0.56 eV (77%) too low, the 5 splittings on the surface 0.29 eV (31%) too low and the 3 recombinations 0.28 eV (22%) too high. In rev-vdW-DF2, 29 differences between them of over 0.2 eV (0.87 on average) were 58% off, and 86% had the right sign. So rev-vdW-DF2 missed our pass mark (0.2 eV and 25%, with differences under 50% off and 85% right in sign). RPBE met it. Trends between faces are barely tested. No measured case had a halogen, a precursor or a large ligand, or was on Mo or a silicide.", "A random 162 steps were searched again on PET-MAD alone, about three times as hard and from another seed. In rev-vdW-DF2 its top was over 0.1 eV lower (about 14% of a typical barrier) in 24, and that much higher in 11. Only 10 of the lower ones were converged saddles that lead to the products, and those were at most 0.5 eV lower.", "As a test of the program alone, VASP made r²SCAN+rVV10 single points on the same structures for 1099 steps of smaller fragments without spin. Its barriers differed from our DFT code's by a mean 0.004 eV (0.6% of their mean size), and by at most 0.03."], "outcome": "The top is a saddle that was converged on DFT's forces, with a negative curvature along its mode. DFT relaxations from its two sides gave the structures before and after it. Those could stop at 0.05 eV/Å, so either may be a shelf and no true minimum.", "top_above_the_reactants_eV": {"rev-vdW-DF2": 0.26, "r²SCAN+rVV10": 0.18, "optB88-vdW": 0.41, "RPBE": 0.55, "range": "0.37 eV, 106% of their mean size (0.23 eV without RPBE)"}, "top_above_the_free_molecule_eV": {"rev-vdW-DF2": -2.14, "r²SCAN+rVV10": -2.64, "optB88-vdW": -1.82, "RPBE": -0.24, "range": "2.40 eV, 140% of their mean size (0.82 eV without RPBE)", "signs": "agree"}, "reaction_energy_eV": {"rev-vdW-DF2": -0.58, "r²SCAN+rVV10": -0.69, "optB88-vdW": -0.46, "RPBE": -0.26, "range": "0.43 eV, 86% of their mean size (0.23 eV without RPBE)", "signs": "agree"}, "rates": {"about": "By transition-state theory, at kT/h over the highest in free energy of the top and the two sides, with no tunnelling, diffusion or count of equivalent paths. Where two fragments meet, a constant is per site, and is to be multiplied by both coverages. The adsorbate's atoms vibrate harmonically on a rigid slab, with imaginary modes and those under 50 cm⁻¹ raised to that, which understates the entropy of what is loosely bound.", "°C": [200, 300, 400], "forward": {"rev-vdW-DF2_zero_point_change_to_the_top_eV": -0.15, "rev-vdW-DF2_prefactor_over_the_top_at_300_°C_per_s": "1.2e+12", "log10_rate_constant_per_s": {"rev-vdW-DF2": [10.9, 11.1, 11.3], "r²SCAN+rVV10": [11.7, 11.8, 11.9], "optB88-vdW": [9.3, 9.8, 10.2], "RPBE": [7.8, 8.5, 9.1], "range": [3.9, 3.3, 2.8], "range_without_RPBE": [2.4, 2.0, 1.7]}}, "backward": {"rev-vdW-DF2_zero_point_change_to_the_top_eV": 0.0, "rev-vdW-DF2_prefactor_over_the_top_at_300_°C_per_s": "8.4e+12", "log10_rate_constant_per_s": {"rev-vdW-DF2": [4.0, 5.6, 6.7], "r²SCAN+rVV10": [3.6, 5.2, 6.4], "optB88-vdW": [3.7, 5.3, 6.5], "RPBE": [4.2, 5.8, 6.8], "range": [0.6, 0.6, 0.4], "range_without_RPBE": [0.4, 0.4, 0.3]}}, "from_the_gas": {"about": "Of an ideal gas that is trapped at every collision, and then either leaves or takes this step, on 15 sites a nm².", "collisions_per_site_and_s_at_10_Pa": [8400.0, 7600.0, 7100.0], "log10_chance_per_collision": {"rev-vdW-DF2": [0.0, 0.0, 0.0], "r²SCAN+rVV10": [0.0, 0.0, 0.0], "optB88-vdW": [0.0, 0.0, 0.0], "RPBE": [-2.8, -3.4, -3.8], "range": [2.8, 3.4, 3.8], "range_without_RPBE": [0.0, 0.0, 0.0]}}}, "in_rev-vdW-DF2": {"apart": {"cyclo[C(CHCH3)CHCHCHCH]*": "C to 1 Al; C to 1 Co (×2); C to 1 Al and 1 Co (×2)", "cyclo[C(CHCH2)CHCHCHCH]*": "C to 1 Co (×3); C to 1 Al (×2); C to 1 Al and 1 Co (×2)", "H*": "H to 2 Co"}, "along_the_path": {"before": {"eV_against_the_top_on_the_structures_mesh": -0.24, "parting_C1–H4_Å": 1.11, "bonded": "C to 1 Al; C to 1 Co (×2); C to 1 Al and 1 Co (×2)"}, "top": {"eV_against_the_top_on_the_structures_mesh": 0.0, "parting_C1–H4_Å": 1.43, "bonded": "C to 1 Co (×4); H to 1 Co; C to 1 Al (×2); C to 1 Al and 1 Co"}, "after": {"eV_against_the_top_on_the_structures_mesh": -0.61, "parting_C1–H4_Å": 2.34, "bonded": "C to 1 Co (×3); H to 1 Al and 2 Co; C to 1 Al (×2); C to 1 Al and 1 Co (×2)"}}, "at_the_top": {"bonds_to_the_slab_Å": {"C1–Co(s)": [2.18], "H4–Co(s)": [1.55], "C5–Al(s)": [2.37], "C7–Al(s)": [2.23], "C8–Co(s)": [2.11], "C10–Co(s)": [2.09], "C12–Co(s)": [2.1], "C12–Al(s)": [2.53], "C14–Co(s)": [2.09]}, "own_bonds_Å": {"C1–C5": 1.47, "C5–C7": 1.41, "C7–C8": 1.48, "C8–C10": 1.44, "C10–C12": 1.5, "C7–C14": 1.47, "C12–C14": 1.44}, "bader_charge_e": -1.13, "bader_charges_e": {"C1": -0.12, "C5": -0.2, "C7": -0.22, "C8": -0.18, "C10": -0.21, "C12": -0.23, "C14": -0.17}, "work_function_eV": {"clean": 5.0, "with_it": 3.94}, "d_band_centre_of_the_bonded_atoms_when_clean_eV": -0.72, "largest_move_of_a_slab_atom_Å": 0.18, "wavenumbers_cm-1": "810i 108 112 133 231 238 284 298 335 402 460 510 572 613 621 736 790 804 809 821 860 899 902 932 992 1030 1048 1108 1118 1179 1216 1253 1259 1318 1334 1420 1452 1805 2942 2949 3028 3043 3051 3056 3066", "structure_Å": "C1 0.00 0.00 2.14; H2 -0.91 0.42 2.57; H3 0.87 0.31 2.74; H4 0.38 1.00 1.19; C5 -0.07 -1.46 1.97; H6 -1.07 -1.92 2.07; C7 1.04 -2.32 2.02; C8 1.01 -3.79 1.90; H9 0.20 -4.36 2.37; C10 2.36 -4.27 1.87; H11 2.66 -5.18 2.40; C12 3.27 -3.08 1.86; H13 4.24 -3.13 2.36; C14 2.45 -1.90 1.91; H15 2.81 -0.98 2.37; Co(s) -0.12 0.18 -0.03; Al(s) 0.65 -2.17 -0.17; Co(s) 1.52 -4.47 -0.04; Al(s) 4.01 -4.53 -0.08; Co(s) 3.15 -2.20 -0.04"}}, "notes": ["No barrier was sought between the gas and its adsorbed state."], "run_times": ["a search for a fragment's poses with the learned potential PET-MAD (79 atoms): 506 s on 16 vCPUs (Intel Xeon).", "a search for a step's saddles with the learned potential PET-MAD (79 atoms): 515 s on 16 vCPUs (AMD EPYC).", "rev-vdW-DF2 search for a saddle and its ends in our DFT code, with the learned potential PET-MAD choosing the steps, 2 runs (79 atoms): 183 to 221 s each on 16 vCPUs (AMD EPYC).", "rev-vdW-DF2 relaxation of a slab in our DFT code (64 atoms): 17 s on 16 vCPUs (AMD EPYC).", "rev-vdW-DF2 single point on a slab in our DFT code, with a search for lower electronic states, 3 runs (64 to 79 atoms): 11 to 479 s each on 16 vCPUs (AMD EPYC, Intel Xeon).", "r²SCAN+rVV10 single point on a slab in our DFT code, with a search for lower electronic states, 2 runs (64 to 79 atoms): 62 to 76 s each on 16 vCPUs (AMD EPYC).", "optB88-vdW single point on a slab in our DFT code, with a search for lower electronic states, 2 runs (64 to 79 atoms): 23 to 91 s each on 16 vCPUs (AMD EPYC, Intel Xeon).", "RPBE single point on a slab in our DFT code, with a search for lower electronic states, 2 runs (64 to 79 atoms): 15 to 25 s each on 16 vCPUs (AMD EPYC, Intel Xeon).", "searches for saddles and their ends with a learned potential, and not DFT (79 atoms): 13 s on one shared H100.", "rev-vdW-DF2 force constants of an adsorbate by finite differences in our DFT code, 3 runs (79 atoms): 287 to 673 s each on 16 vCPUs (AMD EPYC, Intel Xeon)."]}